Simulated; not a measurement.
{"formula": "Ba2Rh2SnSi", "space_group": "P4mm", "property": "plasma frequency and Fermi velocity", "method": {"name": "r²SCAN+rVV10", "program": "The DFT code and BoltzTraP2 26.3.1", "known_error": "In our tests on 28 metals, its plasma frequencies missed the measured ones by 13% in the median and were mostly too high, most of all in the magnets Fe and FeSn, at 1.7 and 2.6 times the measured."}, "notes": ["BoltzTraP2 interpolated the bands from 126 irreducible k-points. The sums over the Fermi surface are at 300 K, without spin–orbit coupling. The plasma frequency is Drude's, unscreened. All electrons are taken to have one mean free path λ, which isn't calculated. Correlations that make electrons heavier are left out.", "These are the figures of the magnetic order that is given, and can change much with that order.", "The remaining notes are on the crystal's structure and ground state.", "r²SCAN+rVV10 can give a metal moments that are too large, or that the real one lacks, and can choose the wrong order."], "caution": "The crystal's structure or ground state is in some doubt; see the notes after the results.", "structure": {"cell": {"a": 4.241, "c": 9.832}, "sites": [["Ba", "1a", 0, 0, 0], ["Ba", "1b", 0.5, 0.5, 0.4], ["Rh", "2c", 0.5, 0, 0.7249], ["Sn", "1a", 0, 0, 0.5678], ["Si", "1b", 0.5, 0.5, 0.8297]], "relaxed_in": "r²SCAN+rVV10", "starting_structure": "a calculated one from the Open Quantum Materials Database"}, "values": {"plasma_frequency_eV": 2.35, "rms_fermi_velocity_1e5_m_per_s": 4.0, "resistivity_times_mean_free_path_1e-16_ohm_m2": 36.5, "lowest_plasma_frequency_eV": 1.51, "highest_plasma_frequency_eV": 2.68, "resistivity_times_mean_free_path_along_best_axis_1e-16_ohm_m2": 28.7, "resistivity_times_mean_free_path_along_worst_axis_1e-16_ohm_m2": 80.9, "spin_polarisation_of_current_percent": -17}, "ground_state": {"method": "r²SCAN+rVV10", "program": "dft", "energy_above_hull_meV_per_atom": 78, "magnetic_order": "ferromagnetic", "kind_of_order_is_decided_in_this_method": false}, "notes_on_the_results": {"notes": ["The plasma frequency is 2.68 eV in the ab plane and 1.51 along c, with a root mean square of 2.35.", "The resistivity times λ is 28.7 × 10⁻¹⁶ Ω m² in the ab plane and 80.9 along c, with a harmonic mean of 36.5.", "The mean plasma frequency is 1.51 eV for the majority spin and 1.80 eV for the minority spin, which add in squares. In these sums the two spins have 0.12 and 0.27 states per eV and atom, with root-mean-square velocities of 4.66 and 3.67 × 10⁵ m/s. With one relaxation time, the current's spin polarisation is 17%, in favour of the minority spin.", "The remaining notes are on the crystal's structure and ground state.", "The magnetic order is undecided, since a rougher run with opposed spins, which are slight within the atomic spheres, ended near or below parallel spins and wasn't followed up."]}, "run_times": {"this_property": ["r²SCAN+rVV10 single point with band energies, 3 runs (6 atoms, 486 k-points, spin-polarised): from 12 s (bands at 56 k-points) to 23 s (bands at 320 k-points) on 16 vCPUs (AMD EPYC), summing to 54 s.", "BoltzTraP2, band interpolation and Boltzmann transport, 2 runs (6 atoms, 9 bands): 3 s (56 irreducible k-points) and 3 s (126 irreducible k-points) on 4 vCPUs (AMD EPYC).", "Together these used 15 vCPU-minutes."]}}